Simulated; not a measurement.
{"formula": "HfV6Sn4", "space_group": "R-3m", "property": "magnetic ground state among collinear orders", "method": {"name": "r²SCAN", "program": "dft", "known_error": "On metals of V to Ni other than oxides and halides in our tests, it told rightly whether a magnet has a net moment or is an antiferromagnet in 82 of 96, made strong magnets' net moments 14% too large on average, and gave moments to 13 of 22 that have no magnetic order. Its competing phases and elements may have used any of our builds. Put on one zero, their energies agreed within 0.13 meV per atom in nine of ten, but about one magnetic run in fifty ended in another state."}, "notes": ["The moments are spins alone, and a site's is that within a sphere whose radius is about 0.4 of its atom's shortest bond.", "The values with spin–orbit coupling rest on a further run, with no atom moved and the spins started along c. All the others leave it out.", "The polarisation is averaged over about 0.1 eV.", "Moments that are too large can reverse the polarisation's sign, as they do in iron.", "In our tests r²SCAN made most magnetic metals' net moments too large, a few by over half. A weak moment can be several times too large, and even a large one may not be real."], "caution": "Some of these results are doubtful; see the notes after them.", "structure": {"cell": {"a": 5.494, "c": 21.807}, "sites": [["Hf", "3a", 0, 0, 0], ["V", "18h", 0.1531, 0.8469, 0.4389], ["Sn", "6c", 0, 0, 0.1298], ["Sn", "6c", 0, 0, 0.3296]], "relaxed_in": "r²SCAN", "starting_structure": "a calculated one from the Open Quantum Materials Database"}, "values": {"magnetic_order": "ferrimagnetic", "kind_of_order_is_decided_in_this_method": false, "net_moment_μB_per_formula_unit": 0.36, "magnetisation_T": 0.022, "site_moments_μB": {"V": [0.71, -1.23]}, "spin_polarisation_at_fermi_level_percent": 18, "with_spin_orbit": {"sizes_of_spin_moments_μB": {"V": {"from": 0.71, "to": 1.23}}, "net_spin_moment_μB_per_formula_unit": 0.37}, "without_it_on_the_same_k_points": {"sizes_of_spin_moments_μB": {"V": {"from": 0.71, "to": 1.23}}, "net_spin_moment_μB_per_formula_unit": 0.37}, "list_of_orders": [{"order": "the ground state's order (spins opposed in 2/3 of the V–V pairs at 2.47 Å)", "energy_meV_per_magnetic_atom": -5.9}, {"order": "spins opposed in all of the V–V pairs at 2.47 Å (0.8 μB on only 2/3 of the V)", "energy_meV_per_magnetic_atom": -4.8}, {"order": "no moments", "energy_meV_per_magnetic_atom": 0}]}, "ground_state": {"method": "r²SCAN", "program": "dft", "energy_above_hull_meV_per_atom": 55}, "notes_on_the_results": {"notes": ["By their coarse meshes of k-points, the list's energies can be several meV off.", "The magnetic order is undecided, since the lowest states are too close to rank with confidence. One of them has opposed spins and no net moment, and the values are for another. Spins are opposed in 2/3 of the V–V pairs at 2.52 Å and in 2/3 at 2.97 Å.", "This is the lowest state found from 14 collinear starts. The list's distances and energies, per V, are from rougher runs with fewer k-points, on the structure relaxed from parallel spins. With the two compared states relaxed and with the full k-points, this state lies 9.6 meV per V below the state without moments.", "In its magnetic order, a distortion strains the crystal by up to 0.4% and shifts atoms by up to 0.03 Å, which is averaged out in the structure that is given."]}}